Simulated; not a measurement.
{"formula": "RbSrIrH6", "space_group": "F-43m", "property": "band gap", "method": {"name": "HSE06, without phonons or spin–orbit coupling, but for the values that name the coupling", "program": "dft", "known_error": "In our tests on nine compounds of Pd, Pt or Ir without moments, none an oxide, fluoride or chloride, HSE06 missed the measured gap by 0.3 eV on average, either way."}, "notes": ["If this gap lies between the filled and the empty d levels of Ir, excitations within that shell can absorb light far below it.", "The change that spin–orbit coupling makes to the gap is from HSE06 made self-consistent with it."], "values": {"band_gap_eV": 4.45, "gap_type": "indirect", "valence_top_at": "Γ", "conduction_bottom_at": "X", "least_direct_gap_eV": 4.48, "least_direct_gap_at": "X", "band_gap_with_spin_orbit_eV": 4.06, "least_direct_gap_with_spin_orbit_eV": 4.17}, "structure": {"cell": {"a": 7.922}, "sites": [["Rb", "4a", 0, 0, 0], ["Sr", "4b", 0.5, 0.5, 0.5], ["Ir", "4c", 0.25, 0.25, 0.25], ["H", "24g", 0.0383, 0.25, 0.25]], "relaxed_in": "r²SCAN", "starting_structure": "a calculated one, made by putting other elements into a structure from the Materials Project or the Crystallography Open Database and relaxing it with the learned potential PET-OMat"}, "ground_state": {"method": "r²SCAN", "program": "dft", "energy_above_hull_meV_per_atom": 0, "band_gap_eV": 3.45, "band_gap_with_spin_orbit_eV": 3.09, "magnetic_order": "none"}, "run_times": {"this_property": ["HSE06 single point (9 atoms, 4×4×4 k-mesh): 7 s on 16 vCPUs (AMD EPYC).", "HSE06 single point with band energies (9 atoms, 3×3×3 k-mesh, bands at 1 k-point): 5 s on 16 vCPUs (AMD EPYC).", "HSE06+SOC single point with band energies (9 atoms, 3×3×3 k-mesh, bands at 1 k-point): 18 s on 16 vCPUs (AMD EPYC).", "Together these used 8.0 vCPU-minutes."]}}